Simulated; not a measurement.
{"formula": "BaAu2SnS4", "space_group": "C222_1", "property": "band gap", "method": {"name": "HSE06, without phonons or spin–orbit coupling, but for the values that name the coupling", "program": "dft", "known_error": "In our tests on 150 semiconductors to which it gave 1 to 4 eV, HSE06 missed the measured gap by 0.3 eV on average, and was up to about 1 eV too narrow in ionic ones."}, "notes": ["The change that spin–orbit coupling makes to the gap is from HSE06 made self-consistent with it.", "In our tests on 16 gaps under 4 eV, HSE06 with the coupling was 0.2 eV narrower than measured on average, and it can be 1 eV narrower in an ionic crystal.", "Coordinates of k are in the reciprocal axes of the conventional cell."], "values": {"band_gap_eV": 1.48, "gap_type": "indirect", "valence_top_at": "zone-boundary point k = (0, 1, 0)", "conduction_bottom_at": "Γ", "least_direct_gap_eV": 1.81, "least_direct_gap_at": "zone-boundary point k = (0, 1, 0)", "band_gap_with_spin_orbit_eV": 1.39, "least_direct_gap_with_spin_orbit_eV": 1.74}, "structure": {"cell": {"a": 6.709, "b": 10.991, "c": 10.955}, "sites": [["Ba", "4b", 0, 0.2201, 0.25], ["Au", "8c", 0.003, 0.0932, 0.5971], ["Sn", "4a", 0.499, 0, 0], ["S", "8c", 0.2152, 0.3222, 0.0055], ["S", "8c", 0.2137, 0.4885, 0.3202]], "relaxed_in": "r²SCAN+rVV10", "starting_structure": "a calculated one from the Open Quantum Materials Database"}, "ground_state": {"method": "r²SCAN+rVV10", "program": "dft", "energy_above_hull_meV_per_atom": 0, "band_gap_eV": 0.97, "band_gap_with_spin_orbit_eV": 0.89, "magnetic_order": "none"}, "run_times": {"this_property": ["HSE06 single point with band energies (16 atoms, 63 k-points, bands at 2 k-points): 44 s on 32 vCPUs (AMD EPYC).", "HSE06 single point (16 atoms, 16 k-points): 18 s on 16 vCPUs (AMD EPYC).", "HSE06+SOC single point (16 atoms, 16 k-points): 1.8 min on 16 vCPUs (AMD EPYC).", "Together these used 57 vCPU-minutes."]}}